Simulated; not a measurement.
{"formula": "BiAsSe3", "space_group": "R3m", "property": "refractive index and optical absorption", "method": {"name": "r²SCAN+rVV10 by independent particles, moved to HSE06's gap, without excitons, local fields, phonons or spin–orbit coupling", "program": "dft", "known_error": "In our tests on 54 crystals with direct gaps over 1.2 eV, it missed the refractive index measured below the gap by 3% on average, while Abbe numbers were about a quarter too high, and absorption near the edge was often only half the measured."}, "notes": ["Local fields would lower the index and the absorption most for light polarised perpendicular to its layers. In our tests on four layered semiconductors, that index less the one within the layers was 0.2 to 0.6 too high, so a large birefringence may be half the real one, and a small one many times too small or of the wrong sign. If p, d or f levels of Bi form a band edge, spin–orbit coupling mixes them, which can brighten a weak or forbidden transition, though not one that parity forbids, and can shrink the spread between polarisations.", "The onsets share the error of HSE06's gap. In our tests on 56 compounds of Tl, Pb or Bi, HSE06 without spin–orbit coupling missed the measured gap by 0.5 eV on average, and was usually too wide.", "The remaining notes are on the crystal's structure and ground state.", "The ground state's two gaps alone don't show whether spin–orbit coupling has inverted the bands.", "Without spin–orbit coupling, the gap in r²SCAN+rVV10 of a compound of Pb, Bi or Po can be far wider than the real one, as it is in PbTe and Bi₂Te₃.", "With spin–orbit coupling a gap in r²SCAN+rVV10 is usually too narrow, unless the bands are inverted, so it needn't be nearer the real one than the gap without."], "caution": "Some of these results are doubtful; see the notes after them.", "structure": {"cell": {"a": 3.953, "c": 28.775}, "sites": [["Bi", "3a", 0, 0, 0], ["As", "3a", 0, 0, 0.2044], ["Se", "3a", 0, 0, 0.3911], ["Se", "3a", 0, 0, 0.5966], ["Se", "3a", 0, 0, 0.8237]], "relaxed_in": "r²SCAN+rVV10", "starting_structure": "a calculated one, made by putting other elements into a structure from the Materials Project or the Crystallography Open Database and relaxing it with the learned potential PET-OMat"}, "values": {"refractive_index_at_long_wavelengths": 4.73, "electronic_permittivity": 22.3, "refractive_index_at_589_nm": 6.32, "refractive_index_at_589_nm_by_polarisation": {"across c": 6.64, "along c": 5.65}, "birefringence_at_long_wavelengths": 0.334, "birefringence_at_589_nm": 0.993, "abbe_number": null, "onset_of_direct_absorption_at_1_per_μm_eV": 0.94, "onset_above_band_gap_eV": 0.17, "onset_of_direct_absorption_at_10_per_μm_eV": 1.57, "direct_absorption_at_589_nm_per_μm": 39, "efficiency_of_an_ideal_solar_cell_0.5_μm_thick_by_direct_absorption_percent": 23.1}, "ground_state": {"method": "r²SCAN+rVV10", "program": "dft", "energy_above_hull_meV_per_atom": 53, "magnetic_order": "none"}, "notes_on_the_results": {"notes": ["Every transition is moved up by 0.19 eV, which makes the least direct gap 0.77 eV, as in HSE06. That is also its band gap.", "The transition across r²SCAN+rVV10's least direct gap, at Γ, is weak: its Kane energy 2|p|²/m is 0.61 eV, as a mean over polarisations (0.00 across c and 1.8 along c). The first transition at that point whose mean Kane energy is 1 eV or more lies 0.83 eV higher.", "Some polarisation reaches 1 per μm at 0.86 eV, and at 0.96 eV all of them do, a spread of 0.10 eV. By axis, it is first reached at 0.96 eV across c and 0.86 eV along c.", "Up to 8 eV, the mean ε₂, smoothed, has a peak of 47 at 2.7 eV.", "Light of 589 nm lies above the direct gap, so the index there is the real part of a complex one, which we haven't tested and which can change fast with the wavelength. The mean index doesn't rise from 656 nm to 486, where it is 6.09 and 6.05, so it has no Abbe number.", "Sunlight (AM1.5G) offers 56.2 mA/cm² above the band gap of 0.77 eV, of which a film 500 nm thick on a mirror, with no reflection at its front, absorbs 51.3. With only the radiative loss of a perfect absorber with that gap, a film's efficiency would be 23.1%.", "Spin–orbit coupling, which is left out, narrows the least direct gap by 0.30 eV, and may move the onsets by as much. A solar cell's efficiency could be far from this one.", "Spin–orbit coupling may invert these bands, which would make this spectrum's edge false."]}, "run_times": {"this_property": ["HSE06 single point with band energies (5 atoms, 121 k-points, bands at 4 k-points): 49 s on 16 vCPUs (AMD EPYC).", "r²SCAN+rVV10 single point with independent-particle optics, 2 runs (5 atoms, 338 k-points): 25 s (1 k-point for the optics, 9 empty bands) and 18 min (25 empty bands) on 4 vCPUs (Intel Xeon).", "Together these used 88 vCPU-minutes."]}}